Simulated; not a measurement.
{"formula": "Rb3Y2InO6", "space_group": "C2/m", "property": "relaxed structure and formation energy", "method": {"name": "r²SCAN", "program": "dft", "known_error": "On oxides and halides in our tests, it missed measured formation enthalpies by 0.07 eV per atom and volumes by 1% on average. Its competing phases and elements may have used any of our builds. Put on one zero, their energies agreed within 0.13 meV per atom in nine of ten, but about one magnetic run in fifty ended in another state."}, "notes": ["A learned potential took the relaxation's first steps, and DFT finished it. No distortion of lower symmetry was looked for, except any that an order of spins or orbitals brings, so the crystal may be unstable against one.", "The hull is built from a list of measured and predicted phases of these elements, in the same method. Most of those were relaxed by a learned potential and then loosely by DFT, which in a few left the potential's cell as it was.", "In our tests the cohesive energies of 22 transition metals missed by 0.4 eV per atom on average, and a compound carries its elements' errors in proportion.", "A label such as Rb1 counts that element's sites, in the structure's order.", "The formation energy is relative to bcc Rb, hcp Y (ferromagnetic in r²SCAN, unlike the real metal; the moments lower that metal by about 40 meV per Y atom), tetragonal In and O₂ molecules.", "Our list of phases has no other structure of this formula, so none was compared.", "The gap in r²SCAN is typically 20 to 30% too narrow, by our tests."], "values": {"formation_energy_eV_per_atom": -2.524, "energy_above_hull_meV_per_atom": 26, "cohesive_energy_eV_per_atom": 5.02, "band_gap_eV": 3.7, "gap_is_direct": false, "least_direct_gap_eV": 3.82, "density_g_per_cm3": 5.38, "volume_Å3_per_atom": 16.58, "magnetic_order": "none", "dimensions_of_bonding": 3, "is_polar": false, "nearest_neighbours_Å": {"In–O": 2.26, "Y–O": 2.3, "Rb–O": 2.87}, "neighbours": {"Rb1": "6 O (4 at 2.88 and 2 at 2.91 Å)", "Rb2": "6 O (2 at 2.87, 2 at 2.88 and 2 at 2.92 Å)", "Y": "6 O (2 at 2.30 and 4 at 2.31 Å) [YO₆ octahedron, angles 82 to 97°]", "In": "6 O at 2.26 Å [InO₆ octahedron, angles 83 to 97°]", "O1": "1 In at 2.26 Å, 2 Y at 2.31 Å and 3 Rb (2 at 2.87 and 1 at 2.91 Å)", "O2": "1 In at 2.26 Å, 2 Y at 2.30 and 2.31 Å and 3 Rb (2 at 2.88 and 1 at 2.92 Å)"}, "shortest_distances_of_other_pairs_Å": {"Rb–Rb": 3.4, "Y–In": 3.43, "Y–Y": 3.43, "Rb–In": 3.8, "Rb–Y": 3.8}, "lowest_mixture_of_other_formulas": [{"formula": "RbYO2", "space_group": "P6_3/mmc", "share_of_atoms": 0.667, "formation_energy_eV_per_atom": -2.957, "structure_is_by_analogy": true}, {"formula": "RbInO2", "space_group": "R-3m", "share_of_atoms": 0.333, "formation_energy_eV_per_atom": -1.737, "structure_is_by_analogy": true}], "energy_above_that_mixture_meV_per_atom": 26}, "structure": {"cell": {"a": 5.948, "b": 10.301, "c": 6.789, "beta": 106.96}, "sites": [["Rb", "2a", 0, 0, 0], ["Rb", "4g", 0, 0.3351, 0], ["Y", "4h", 0, 0.1668, 0.5], ["In", "2d", 0, 0.5, 0.5], ["O", "4i", 0.2311, 0, 0.6766], ["O", "8j", 0.2227, 0.3362, 0.6767]], "relaxed_in": "r²SCAN", "before_relaxation": {"source": "a calculated one from the Alexandria database", "space_group": "C2/m", "cell": {"a": 6.025, "b": 10.435, "c": 6.85, "beta": 107.04}, "sites": [["Rb", "2a", 0, 0, 0], ["Rb", "4g", 0, 0.3352, 0], ["Y", "4h", 0, 0.1667, 0.5], ["In", "2d", 0, 0.5, 0.5], ["O", "4i", 0.2298, 0, 0.6772], ["O", "8j", 0.2238, 0.3353, 0.6774]]}}, "notes_on_the_results": {"notes": ["Through its 6 O, Y shares edges with 3 Y and 3 In. Through its 6 O, In shares edges with 6 Y. That count leaves out Rb.", "No moments survive from a start with parallel spins.", "The band gap is indirect, from the zone-boundary point k = (0, 1, 0.5) to Γ. The least direct gap lies at Γ. Here k is in the reciprocal axes of the conventional cell."]}, "run_times": {"relaxation_and_ground_state": ["The learned potential PET-MAD, first guess at the structure, which DFT may not use (12 atoms): 11 s on 4 vCPUs (Intel Xeon).", "r²SCAN single point, 2 runs (12 atoms): 9 s (48 k-points, spin-polarised) and 21 s (192 k-points) on 4 vCPUs (Intel Xeon).", "r²SCAN relaxation (12 atoms, 48 k-points, 5 steps): 8 s on 4 vCPUs (AMD EPYC).", "r²SCAN single point with band energies (12 atoms, 48 k-points, bands at 119 k-points): 8 s on 16 vCPUs (Intel Xeon).", "r²SCAN single point with band energies, 2 runs (12 atoms, 48 k-points): 12 s (bands at 17 k-points) and 20 s (bands at 30 k-points) on 4 vCPUs (Intel Xeon).", "Together these used 7.5 vCPU-minutes."]}}